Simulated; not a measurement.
{"formula": "LaYIn", "space_group": "I4mm", "property": "plasma frequency and Fermi velocity", "method": {"name": "r²SCAN", "program": "The DFT code and BoltzTraP2 26.3.1", "known_error": "In our tests on 28 metals, its plasma frequencies missed the measured ones by 13% in the median and were mostly too high, most of all in the magnets Fe and FeSn, at 1.7 and 2.6 times the measured."}, "notes": ["BoltzTraP2 interpolated the bands from 126 irreducible k-points. The sums over the Fermi surface are at 300 K, without spin–orbit coupling. The plasma frequency is Drude's, unscreened. All electrons are taken to have one mean free path λ, which isn't calculated. Correlations that make electrons heavier are left out.", "These are the figures of the magnetic order that is given, and can change much with that order."], "caution": "The crystal's structure or ground state is in some doubt; see the notes after the results.", "structure": {"cell": {"a": 3.896, "c": 12.533}, "sites": [["La", "2a", 0, 0, 0], ["Y", "2a", 0, 0, 0.3013], ["In", "2a", 0, 0, 0.6679]], "relaxed_in": "r²SCAN", "starting_structure": "a calculated one from the Alexandria database"}, "values": {"plasma_frequency_eV": 2.7, "rms_fermi_velocity_1e5_m_per_s": 3.78, "resistivity_times_mean_free_path_1e-16_ohm_m2": 29.4, "lowest_plasma_frequency_eV": 1.17, "highest_plasma_frequency_eV": 3.2, "resistivity_times_mean_free_path_along_best_axis_1e-16_ohm_m2": 21.4, "resistivity_times_mean_free_path_along_worst_axis_1e-16_ohm_m2": 114}, "ground_state": {"method": "r²SCAN", "program": "dft", "energy_above_hull_meV_per_atom": 86, "magnetic_order": "antiferromagnetic"}, "notes_on_the_results": {"notes": ["The plasma frequency is 3.20 eV in the ab plane and 1.17 along c, with a root mean square of 2.70. On their own k-mesh, these sums have 0.62 states per eV and atom at the Fermi level.", "The resistivity times λ is 21.4 × 10⁻¹⁶ Ω m² in the ab plane and 114 along c, with a harmonic mean of 29.4.", "The remaining notes are on the crystal's structure and ground state.", "The crystal's relaxation moved far from the starting structure.", "Only some starts reach its moments, and DFT often gives such a metal moments that the real one lacks, so this one's may not be real."]}, "run_times": {"this_property": ["r²SCAN single point with band energies, 3 runs (6 atoms, 486 k-points, spin-polarised): from 7 s (bands at 56 k-points) to 52 s (bands at 320 k-points) on 16 vCPUs, summing to 69 s.", "BoltzTraP2, band interpolation and Boltzmann transport, 2 runs (6 atoms, 12 bands): 5 s (56 irreducible k-points) and 5 s (126 irreducible k-points) on 4 vCPUs (Intel Xeon).", "Together these used 19 vCPU-minutes."]}}